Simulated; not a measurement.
{"formula": "MnSb", "space_group": "Pmma", "property": "Mössbauer parameters", "of": {"nucleus": "121Sb"}, "method": {"name": "r²SCAN", "program": "dft", "known_error": "In our tests its isomer shifts missed 16 measured ones by 0.5 mm/s on average, and its quadrupole couplings missed 83 measured ones of various elements, three of them Sb's, by 10% in the median."}, "notes": ["The parameters are for atoms at rest. Velocities are for the γ ray of 37.13 keV. The coupling is eQVzz, for the ground level's tabulated quadrupole moment Q of −543 mb (Stone, IAEA, INDC(NDS)-0833, 2021). A site's number counts its element's sites in the structure's order.", "The hyperfine field rests on the calculated magnetic order, leaves out its orbital and dipolar parts, and isn't given as a value. At Sb in Pd₂MnSb it was 15% too large (Phys. Rev. C 13, OSTI 7362589).", "The isomer shift is against InSb, from the density at the nucleus by a straight line that is fitted to the measured shifts of 16 sites. In our tests that line put InSb itself at +0.47 mm/s, and not at zero. How well it ranks similar crystals hasn't been tested.", "Spin–orbit coupling is left out, which can move the gradients at and beside Sb. In our tests it moved some heavy elements' by next to nothing, and Bi's in Bi₂Se₃ by over half.", "The gradients are those of the magnetic state, whose order, uneven filling of the orbitals or slight distortion can give a site a gradient or an asymmetry that the structure's symmetry forbids.", "Where the asymmetry is near 1, the signs and Vzz's axis say little.", "The remaining notes are on the crystal's structure and ground state.", "r²SCAN can give a metal moments that are too large, or that the real one lacks, and can choose the wrong order.", "r²SCAN's large moments on Mn made several metals' volumes over 5% too large in our tests."], "structure": {"cell": {"a": 5.456, "b": 4.284, "c": 7.549}, "sites": [["Mn", "2a", 0, 0, 0], ["Mn", "2f", 0.25, 0.5, 0.1919], ["Sb", "2e", 0.25, 0, 0.4037], ["Sb", "2f", 0.25, 0.5, 0.8219]], "relaxed_in": "r²SCAN", "starting_structure": "a calculated one from the Open Quantum Materials Database"}, "values": {"sites": {"Sb1": {"isomer_shift_mm_per_s": -1.67, "quadrupole_coupling_mm_per_s": 12.41, "Vzz_1e21_V_per_m2": -28.3, "asymmetry": 0.88, "Vzz_axis": "along b", "contact_hyperfine_field_T": null}, "Sb2": {"isomer_shift_mm_per_s": -0.23, "quadrupole_coupling_mm_per_s": 4.58, "Vzz_1e21_V_per_m2": -10.4, "asymmetry": 0.33, "Vzz_axis": "along a (towards a neighbouring Mn)", "contact_hyperfine_field_T": null}}, "mean_isomer_shift_mm_per_s": -0.95}, "ground_state": {"method": "r²SCAN", "program": "dft", "energy_above_hull_meV_per_atom": 137, "magnetic_order": "antiferromagnetic"}, "notes_on_the_results": {"notes": ["At Sb1 the calculation gives a contact hyperfine field of size 10.8 T.", "At Sb2 the calculation gives a contact hyperfine field of size 6.1 T.", "By Löwdin's projections, Sb1's valence shell holds 1.79 s and 3.53 p electrons, of which the p orbital along the axis of Vzz holds 1.34 electrons, and the two across it 1.09 each on average; Sb2's valence shell holds 1.77 s and 3.87 p electrons, of which the p orbital along the axis of Vzz holds 1.34 electrons, and the two across it 1.27 each on average. These counts move charge from anions to cations, so they compare only between sites with like neighbours, and to about 0.03 electron. In our tests such counts followed large changes of a gradient, but not always those of about 10%. In a few test crystals an s electron was worth about −19 mm/s of shift, and a p electron +1.", "The remaining notes are on the crystal's structure and ground state.", "The crystal lies 137 meV per atom above another structure of this formula, in space group P6_3/mmc."]}, "run_times": {"this_property": ["r²SCAN single point with electric field gradients, 2 runs (16 atoms, spin-polarised): 39 s (252 k-points) and 60 s (528 k-points) on 16 vCPUs (Intel Xeon).", "r²SCAN single point (16 atoms, 252 k-points, spin-polarised): 60 s on 16 vCPUs (Intel Xeon).", "Together these used 42 vCPU-minutes."]}}